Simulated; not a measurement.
{"formula": "Ca3Zr2SnN6", "space_group": "C2/m", "property": "spin–orbit splittings at the band edges", "method": {"name": "r²SCAN with spin–orbit coupling", "program": "dft", "known_error": "In our tests on 11 semiconductors with no atom heavier than tellurium, r²SCAN's split-off energies were typically 5% under the measured ones (in Carrier and Wei, arXiv:cond-mat/0403409), while its gaps are usually too narrow, and its spin splittings have had only one test against measurement (Sakano et al., arXiv:1205.3005)."}, "notes": ["The bands, and so the gap, were made self-consistent with spin–orbit coupling, with no atom moved.", "The crystal has an inversion, which with time reversal keeps every level twofold, so no band's spins are split.", "Coordinates of k are in the reciprocal axes of the conventional cell.", "The remaining notes are on the crystal's structure and ground state.", "The gap in r²SCAN is typically 20 to 30% too narrow, by our tests."], "values": {"r²SCAN_gap_without_the_coupling_eV": 1.41, "r²SCAN_gap_with_the_coupling_eV": 1.39, "valence_top_at": "Γ", "conduction_bottom_at": "zone-boundary point k = (0, 1, 0)", "valence_spin_splitting_meV": 0, "valence_spin_splitting_coefficient_α_eV_Å": 0, "conduction_spin_splitting_meV": 0, "conduction_spin_splitting_coefficient_α_eV_Å": 0}, "structure": {"cell": {"a": 5.729, "b": 9.921, "c": 5.914, "beta": 108.83}, "sites": [["Ca", "2a", 0, 0, 0], ["Ca", "4g", 0, 0.3338, 0], ["Zr", "4h", 0, 0.1669, 0.5], ["Sn", "2d", 0, 0.5, 0.5], ["N", "4i", 0.235, 0, 0.7184], ["N", "8j", 0.2413, 0.3311, 0.7174]], "relaxed_in": "r²SCAN", "starting_structure": "a calculated one from the Alexandria database"}, "ground_state": {"method": "r²SCAN", "program": "dft", "energy_above_hull_meV_per_atom": 48, "magnetic_order": "none"}, "notes_on_the_results": {"notes": ["Without the coupling, the valence edge at Γ has three levels within 126 meV. With it, the second pair of levels there lies 38 meV lower than the first, and the third 145 meV lower. The closest fit to one threefold level has a split-off energy of 57 meV. That doesn't count as a value, since unrelated levels can fit an energy so far under their spread by chance.", "Without the coupling, the conduction edge isn't a threefold level that lies clear of the other bands, so it gets no split-off energy."]}, "run_times": {"this_property": ["r²SCAN+SOC single point with band energies (12 atoms, 63 k-points, with a search for the band edges over many further k-points): 17 s on 16 vCPUs (AMD EPYC)."]}}